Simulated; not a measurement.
{"material": "amorphous Ti₀.₇Ca₀.₃O₁.₇ on Si₃Ge", "family": "amorphous insulators on silicon, germanium and other cubic channels", "design": {"channel": "Si3Ge", "host": "Ti", "guest": "Ca", "share": 0.3, "nitrogen": 0}, "what": "one periodic stack of amorphous Ti₀.₇Ca₀.₃O₁.₇ and Si₃Ge(001), with two interfaces", "formula": "Ca13Ti31Ge24O91Si64", "method": "A stack is periodic, with two abrupt interfaces on Si₃Ge(001), and has no native oxide, interlayer, hydrogen or fixed charge. The insulator has just enough extra anions to take the electrons of the faces' cut bonds. The channel is an unstrained, ordered cell of eight atoms, and not a random alloy. The insulator was melted and quenched between the faces by the learned potential PET-MAD, with every mass set to 25 u, under restraints that keep the channel whole, its back bonds free of anions, the anions apart and the film unpolarised. Then r²SCAN relaxed it for up to about eight steps at one k-point, with the channel's inner planes held, and lined up the two sides by the potentials at their atoms. The insulator's edges are medians over 6 cells of the glass alone, which PET-MAD quenched and r²SCAN relaxed. They are from PBE0 with 1/ε∞ of exact exchange, in one snapshot of PET-MAD's zero-point and 300 K vibrations. The channel's edges are HSE06's at r²SCAN's lattice, with the valence edge raised as spin–orbit coupling raises r²SCAN's. The code is our DFT code, but for the channel's lattice and spin–orbit shift and the glass's ε∞, which are VASP's.", "check_against_measurements": {"summary": "This method failed its check, against internal photoemission from one group on 12 channels and photoemission from seven groups on silicon. Between channels, a change in the insulator's conduction edge over the channel's valence edge was 0.68 eV off (root mean square), where 0.5 was allowed and predicting no change gives 0.70. A change of insulator was 0.69 eV off for electrons, against 0.64, and 0.87 for holes, against 0.92. Without silica, both were about twice as far off as predicting no change. Against internal photoemission, the conduction edges of insulators other than silica lay 0.5 eV too low on silicon, on average, and 0.5 eV too high on germanium. Barriers for holes were 0.7 eV too high on average, and Al₂O₃'s and HfO₂'s on silicon 0.9 to 2.3 eV too high. Nine of the alloy channels weren't compared, SiGe among them. The channel's gap, which the barrier for electrons subtracts, is unchecked, as are the density, the permittivity and the bonds.", "properties": {}}, "caveats": ["The potential feels no long-range field, and it sets where the ions near the interface end up, and so the interface's dipole. Melting eight pairs again in r²SCAN moved their mean barriers by up to 0.7 eV, and the standard errors leave that out.", "A stack has a gap if r²SCAN gives it over 0.3 eV at its one k-point. The others are averaged in, and the mean is unsound if they are the majority.", "By our own rule, a cell is partly crystallised if its cations' strongest Bragg peak is over half a perfect crystal's. Glassy ones have 0.15 to 0.4 of it, and some lie between.", "The hybrid's gaps of these glasses can miss those of real films by about 2 eV either way. Silica's is 9.9 eV against a measured 8.9 (Afanas'ev and Stesmans, 2000)."], "against_photoemission": "This very pair wasn't compared. In the check's TiO₂ on Si, the barrier for holes is 1.13 eV above one group's measured value. This design may miss by another amount.", "this_stack": {"electron_barrier_ev": 1.124, "hole_barrier_ev": 3.065, "r2scan_gap_at_one_k_point_ev": 0.321}, "mean_of_all_stacks": {"electron_barrier_ev": 1.0, "hole_barrier_ev": 3.19, "percent_with_a_gap": 80.0}, "partly_crystallised": false, "strongest_bragg_peak_of_the_cations": 0.193, "mean_atom_of_the_channel_faces": {"bonds_to_insulator_anions": 1.938, "bonds_to_insulator_cations": 0.0, "bonds_along_the_face": 0.0, "share_with_under_four_bonds": 0.062}, "largest_force_left_ev_angstrom": 0.319, "quench_ps": 14.7, "structure_from_learned_potential": {"lattice_angstrom": [[10.99, 0.0, 0.0], [0.0, 10.99, 0.0], [0.0, 0.0, 31.277]], "sites_fractional": [["Si", 0.0258, 0.034, 0.441], ["Si", 0.2363, 0.2332, 0.4376], ["Si", 0.0284, 0.526, 0.4495], ["Si", 0.245, 0.7264, 0.447], ["Si", 0.527, 0.0405, 0.4438], ["Si", 0.7552, 0.2217, 0.4392], ["Si", 0.5303, 0.5363, 0.4386], ["Si", 0.7396, 0.7359, 0.4414], ["Ge", 0.1205, 0.3802, 0.3993], ["Si", 0.384, 0.132, 0.3958], ["Ge", 0.1299, 0.8713, 0.4031], ["Si", 0.3799, 0.6328, 0.3961], ["Ge", 0.634, 0.3742, 0.4005], ["Si", 0.8862, 0.1235, 0.392], ["Ge", 0.6217, 0.8788, 0.4009], ["Si", 0.8872, 0.6294, 0.4003], ["Si", 0.0032, 0.2562, 0.351], ["Ge", 0.2534, 0.9989, 0.354], ["Si", 0.0038, 0.7541, 0.354], ["Ge", 0.2532, 0.5011, 0.353], ["Si", 0.5053, 0.2565, 0.3523], ["Ge", 0.7506, 0.9976, 0.352], ["Si", 0.5015, 0.7558, 0.3523], ["Ge", 0.7582, 0.5036, 0.354], ["Si", 0.1236, 0.1264, 0.3075], ["Si", 0.3764, 0.3736, 0.3075], ["Si", 0.1236, 0.6264, 0.3075], ["Si", 0.3764, 0.8736, 0.3075], ["Si", 0.6236, 0.1264, 0.3075], ["Si", 0.8764, 0.3736, 0.3075], ["Si", 0.6236, 0.6264, 0.3075], ["Si", 0.8764, 0.8736, 0.3075], ["Si", 0.9986, 0.0014, 0.2645], ["Si", 0.2514, 0.2486, 0.2645], ["Si", 0.9986, 0.5014, 0.2645], ["Si", 0.2514, 0.7486, 0.2645], ["Si", 0.4986, 0.0014, 0.2645], ["Si", 0.7514, 0.2486, 0.2645], ["Si", 0.4986, 0.5014, 0.2645], ["Si", 0.7514, 0.7486, 0.2645], ["Ge", 0.1236, 0.3736, 0.2206], ["Si", 0.3764, 0.1264, 0.2206], ["Ge", 0.1236, 0.8736, 0.2206], ["Si", 0.3764, 0.6264, 0.2206], ["Ge", 0.6236, 0.3736, 0.2206], ["Si", 0.8764, 0.1264, 0.2206], ["Ge", 0.6236, 0.8736, 0.2206], ["Si", 0.8764, 0.6264, 0.2206], ["Si", 0.9986, 0.2486, 0.1757], ["Ge", 0.2514, 0.0014, 0.1757], ["Si", 0.9986, 0.7486, 0.1757], ["Ge", 0.2514, 0.5014, 0.1757], ["Si", 0.4986, 0.2486, 0.1757], ["Ge", 0.7514, 0.0014, 0.1757], ["Si", 0.4986, 0.7486, 0.1757], ["Ge", 0.7514, 0.5014, 0.1757], ["Si", 0.1236, 0.1264, 0.1318], ["Si", 0.3764, 0.3736, 0.1318], ["Si", 0.1236, 0.6264, 0.1318], ["Si", 0.3764, 0.8736, 0.1318], ["Si", 0.6236, 0.1264, 0.1318], ["Si", 0.8764, 0.3736, 0.1318], ["Si", 0.6236, 0.6264, 0.1318], ["Si", 0.8764, 0.8736, 0.1318], ["Si", 0.9975, 0.0001, 0.0903], ["Si", 0.2466, 0.2546, 0.0884], ["Si", 0.994, 0.5049, 0.0882], ["Si", 0.2501, 0.7529, 0.0888], ["Si", 0.4917, 0.0028, 0.0879], ["Si", 0.7474, 0.2533, 0.0895], ["Si", 0.495, 0.5035, 0.0889], ["Si", 0.7471, 0.7528, 0.0879], ["Ge", 0.113, 0.3735, 0.044], ["Si", 0.3682, 0.1323, 0.0445], ["Ge", 0.1207, 0.8768, 0.0461], ["Si", 0.3729, 0.6289, 0.0451], ["Ge", 0.6148, 0.373, 0.0456], ["Si", 0.876, 0.1283, 0.0491], ["Ge", 0.6062, 0.8655, 0.0439], ["Si", 0.8784, 0.6366, 0.0438], ["Si", 0.9984, 0.2342, 0.0005], ["Ge", 0.2174, 0.0288, 0.0002], ["Si", 0.0262, 0.7357, 0.9991], ["Ge", 0.2367, 0.5118, 0.9996], ["Si", 0.5101, 0.2323, 0.0], ["Ge", 0.7275, 0.0175, 0.0089], ["Si", 0.5053, 0.7241, 0.995], ["Ge", 0.7303, 0.5197, 0.004], ["O", 0.458, 0.2851, 0.9557], ["Ti", 0.3181, 0.3974, 0.8356], ["O", 0.566, 0.4663, 0.7927], ["O", 0.9874, 0.054, 0.575], ["O", 0.0743, 0.6549, 0.7423], ["O", 0.8037, 0.2253, 0.5587], ["Ca", 0.5783, 0.8895, 0.6148], ["Ti", 0.3279, 0.5474, 0.654], ["O", 0.7997, 0.2709, 0.7176], ["O", 0.6111, 0.622, 0.9861], ["O", 0.6963, 0.4329, 0.8744], ["O", 0.8257, 0.0911, 0.8114], ["O", 0.1397, 0.1271, 0.452], ["O", 0.6429, 0.6255, 0.4532], ["Ti", 0.9485, 0.9226, 0.7256], ["O", 0.1228, 0.6282, 0.9903], ["Ti", 0.7326, 0.7681, 0.5436], ["Ti", 0.5767, 0.8672, 0.8268], ["O", 0.6208, 0.1358, 0.9941], ["O", 0.5231, 0.8559, 0.7679], ["O", 0.9714, 0.0077, 0.8775], ["Ca", 0.5696, 0.5835, 0.9045], ["Ti", 0.464, 0.125, 0.5394], ["O", 0.652, 0.6177, 0.7419], ["O", 0.9182, 0.7863, 0.8641], ["O", 0.7392, 0.3244, 0.7929], ["O", 0.0106, 0.7799, 0.5917], ["O", 0.954, 0.6022, 0.6621], ["O", 0.0651, 0.2331, 0.5343], ["O", 0.9324, 0.0845, 0.7347], ["O", 0.0748, 0.3967, 0.7093], ["O", 0.9116, 0.2922, 0.9651], ["O", 0.6229, 0.0699, 0.7165], ["O", 0.5063, 0.0657, 0.9185], ["Ca", 0.1026, 0.1529, 0.8537], ["O", 0.5254, 0.7293, 0.8501], ["Ca", 0.4557, 0.6467, 0.7774], ["O", 0.5773, 0.7838, 0.5497], ["O", 0.5518, 0.2568, 0.6421], ["O", 0.2584, 0.9701, 0.9526], ["Ti", 0.6677, 0.2046, 0.6903], ["O", 0.9868, 0.4816, 0.496], ["Ti", 0.7985, 0.5503, 0.6148], ["O", 0.7169, 0.2106, 0.9115], ["Ti", 0.6712, 0.0512, 0.9143], ["O", 0.115, 0.9102, 0.7294], ["O", 0.1741, 0.7729, 0.6624], ["O", 0.4732, 0.5073, 0.486], ["Ti", 0.2167, 0.7497, 0.7278], ["O", 0.9513, 0.0266, 0.4863], ["O", 0.4081, 0.0679, 0.7552], ["O", 0.3156, 0.4684, 0.5518], ["O", 0.5786, 0.0839, 0.5786], ["O", 0.1987, 0.0153, 0.6216], ["Ti", 0.6885, 0.4489, 0.7457], ["O", 0.1893, 0.5624, 0.618], ["O", 0.6458, 0.1281, 0.4542], ["Ca", 0.3434, 0.1915, 0.6463], ["Ti", 0.9906, 0.5319, 0.7151], ["Ca", 0.8405, 0.6823, 0.7854], ["O", 0.9974, 0.2763, 0.7962], ["O", 0.1604, 0.3731, 0.856], ["Ca", 0.1073, 0.4285, 0.5619], ["O", 0.6897, 0.9556, 0.8686], ["O", 0.7316, 0.8353, 0.8069], ["Ti", 0.2397, 0.0322, 0.7416], ["Ti", 0.6151, 0.3564, 0.8327], ["O", 0.1354, 0.2509, 0.6177], ["Ti", 0.0754, 0.6792, 0.6312], ["Ca", 0.3965, 0.6859, 0.5461], ["Ti", 0.9273, 0.155, 0.5243], ["O", 0.4432, 0.976, 0.8385], ["O", 0.4365, 0.0052, 0.6566], ["Ca", 0.3595, 0.8862, 0.9023], ["O", 0.3459, 0.2832, 0.795], ["Ti", 0.8084, 0.3459, 0.9182], ["O", 0.8558, 0.5028, 0.7468], ["Ca", 0.8106, 0.4274, 0.527], ["Ti", 0.4534, 0.2187, 0.8978], ["Ti", 0.5731, 0.4318, 0.651], ["Ti", 0.5031, 0.9423, 0.7191], ["Ti", 0.8548, 0.9303, 0.8323], ["O", 0.3178, 0.6121, 0.7085], ["O", 0.7809, 0.8988, 0.5795], ["O", 0.3173, 0.1469, 0.5649], ["O", 0.2733, 0.7639, 0.7789], ["Ti", 0.6779, 0.2204, 0.5964], ["O", 0.9811, 0.8065, 0.9577], ["O", 0.2188, 0.0675, 0.7997], ["O", 0.7836, 0.7879, 0.4875], ["O", 0.7091, 0.5188, 0.6719], ["Ti", 0.9279, 0.9205, 0.6056], ["O", 0.9369, 0.9473, 0.6619], ["Ca", 0.2669, 0.377, 0.7367], ["O", 0.314, 0.1771, 0.8739], ["O", 0.5189, 0.2822, 0.536], ["O", 0.7593, 0.48, 0.9507], ["O", 0.3285, 0.8894, 0.7097], ["O", 0.3096, 0.7649, 0.4898], ["O", 0.5865, 0.8225, 0.6863], ["O", 0.3523, 0.3941, 0.6689], ["O", 0.9301, 0.3442, 0.88], ["O", 0.1636, 0.819, 0.8819], ["O", 0.4514, 0.4042, 0.8744], ["O", 0.9834, 0.5614, 0.8238], ["Ti", 0.861, 0.2046, 0.7738], ["O", 0.2975, 0.2939, 0.4802], ["O", 0.1415, 0.6211, 0.4566], ["Ti", 0.7093, 0.7105, 0.6909], ["O", 0.7588, 0.6087, 0.5588], ["Ti", 0.3031, 0.9018, 0.6447], ["O", 0.5367, 0.2035, 0.8437], ["O", 0.7526, 0.7144, 0.6342], ["O", 0.5821, 0.3599, 0.7104], ["O", 0.8382, 0.2576, 0.4804], ["O", 0.482, 0.5633, 0.6323], ["Ti", 0.3847, 0.1137, 0.8127], ["Ca", 0.007, 0.2105, 0.679], ["Ca", 0.1109, 0.7237, 0.8202], ["O", 0.2978, 0.5217, 0.802], ["O", 0.762, 0.1621, 0.6412], ["O", 0.1011, 0.1391, 0.9844], ["O", 0.9528, 0.8779, 0.7873], ["O", 0.3756, 0.806, 0.6081], ["O", 0.4583, 0.7534, 0.9482], ["O", 0.6811, 0.4069, 0.603], ["Ti", 0.0097, 0.4086, 0.8348], ["O", 0.9247, 0.4724, 0.5927], ["O", 0.4647, 0.0291, 0.4911], ["Ti", 0.0179, 0.8611, 0.9013], ["Ti", 0.1476, 0.1326, 0.5811], ["Ti", 0.3962, 0.3852, 0.5145], ["O", 0.7587, 0.9721, 0.9561], ["O", 0.833, 0.7878, 0.7192], ["O", 0.2096, 0.1607, 0.7091]]}, "structure_after_r2scan": {"lattice_angstrom": [[10.99, 0.0, 0.0], [0.0, 10.99, 0.0], [0.0, 0.0, 31.277]], "sites_fractional": [["Si", 0.0248, 0.0301, 0.4381], ["Si", 0.2362, 0.2275, 0.4347], ["Si", 0.028, 0.5213, 0.447], ["Si", 0.2455, 0.7205, 0.4445], ["Si", 0.5263, 0.0363, 0.4399], ["Si", 0.7555, 0.2161, 0.4369], ["Si", 0.5299, 0.5295, 0.436], ["Si", 0.7387, 0.7302, 0.4388], ["Ge", 0.12, 0.3761, 0.3983], ["Si", 0.384, 0.1293, 0.3936], ["Ge", 0.1296, 0.8672, 0.4025], ["Si", 0.3802, 0.6282, 0.3948], ["Ge", 0.6348, 0.3699, 0.3996], ["Si", 0.8864, 0.1208, 0.3901], ["Ge", 0.6214, 0.8744, 0.3996], ["Si", 0.8878, 0.6266, 0.3992], ["Si", 0.0024, 0.2546, 0.3499], ["Ge", 0.2515, 0.9971, 0.353], ["Si", 0.0034, 0.7524, 0.3531], ["Ge", 0.2518, 0.4995, 0.3519], ["Si", 0.5051, 0.255, 0.3512], ["Ge", 0.7493, 0.9962, 0.351], ["Si", 0.5002, 0.7531, 0.3513], ["Ge", 0.7574, 0.5029, 0.3531], ["Si", 0.1236, 0.1264, 0.3075], ["Si", 0.3764, 0.3736, 0.3075], ["Si", 0.1236, 0.6264, 0.3075], ["Si", 0.3764, 0.8736, 0.3075], ["Si", 0.6236, 0.1264, 0.3075], ["Si", 0.8764, 0.3736, 0.3075], ["Si", 0.6236, 0.6264, 0.3075], ["Si", 0.8764, 0.8736, 0.3075], ["Si", 0.9986, 0.0014, 0.2645], ["Si", 0.2514, 0.2486, 0.2645], ["Si", 0.9986, 0.5014, 0.2645], ["Si", 0.2514, 0.7486, 0.2645], ["Si", 0.4986, 0.0014, 0.2645], ["Si", 0.7514, 0.2486, 0.2645], ["Si", 0.4986, 0.5014, 0.2645], ["Si", 0.7514, 0.7486, 0.2645], ["Ge", 0.1236, 0.3736, 0.2206], ["Si", 0.3764, 0.1264, 0.2206], ["Ge", 0.1236, 0.8736, 0.2206], ["Si", 0.3764, 0.6264, 0.2206], ["Ge", 0.6236, 0.3736, 0.2206], ["Si", 0.8764, 0.1264, 0.2206], ["Ge", 0.6236, 0.8736, 0.2206], ["Si", 0.8764, 0.6264, 0.2206], ["Si", 0.9986, 0.2486, 0.1757], ["Ge", 0.2514, 0.0014, 0.1757], ["Si", 0.9986, 0.7486, 0.1757], ["Ge", 0.2514, 0.5014, 0.1757], ["Si", 0.4986, 0.2486, 0.1757], ["Ge", 0.7514, 0.0014, 0.1757], ["Si", 0.4986, 0.7486, 0.1757], ["Ge", 0.7514, 0.5014, 0.1757], ["Si", 0.1236, 0.1264, 0.1318], ["Si", 0.3764, 0.3736, 0.1318], ["Si", 0.1236, 0.6264, 0.1318], ["Si", 0.3764, 0.8736, 0.1318], ["Si", 0.6236, 0.1264, 0.1318], ["Si", 0.8764, 0.3736, 0.1318], ["Si", 0.6236, 0.6264, 0.1318], ["Si", 0.8764, 0.8736, 0.1318], ["Si", 0.9998, 0.9982, 0.0892], ["Si", 0.2485, 0.2492, 0.0874], ["Si", 0.992, 0.5072, 0.0878], ["Si", 0.2459, 0.7579, 0.0877], ["Si", 0.4898, 0.002, 0.0866], ["Si", 0.7469, 0.2541, 0.0891], ["Si", 0.4985, 0.5007, 0.0892], ["Si", 0.7488, 0.7507, 0.0876], ["Ge", 0.1029, 0.3601, 0.0446], ["Si", 0.3638, 0.1263, 0.0397], ["Ge", 0.1186, 0.8789, 0.04], ["Si", 0.3816, 0.6342, 0.0469], ["Ge", 0.6157, 0.3726, 0.0431], ["Si", 0.8741, 0.1257, 0.0492], ["Ge", 0.6091, 0.8635, 0.0439], ["Si", 0.8736, 0.6325, 0.0408], ["Si", 0.9854, 0.2291, 0.998], ["Ge", 0.2098, 0.0327, 0.9904], ["Si", 0.0204, 0.7305, 0.9966], ["Ge", 0.2166, 0.5264, 0.0181], ["Si", 0.5126, 0.2276, 0.9995], ["Ge", 0.7285, 0.0158, 0.0091], ["Si", 0.5087, 0.7258, 0.995], ["Ge", 0.7269, 0.5172, 0.9992], ["O", 0.4644, 0.2785, 0.9536], ["Ti", 0.3257, 0.3686, 0.8384], ["O", 0.5688, 0.4484, 0.7877], ["O", 0.9895, 0.0345, 0.5729], ["O", 0.0814, 0.6467, 0.7477], ["O", 0.7981, 0.2103, 0.5562], ["Ca", 0.5812, 0.8804, 0.6131], ["Ti", 0.3303, 0.5398, 0.6544], ["O", 0.8046, 0.2571, 0.7114], ["O", 0.6076, 0.6214, 0.9801], ["O", 0.714, 0.424, 0.8668], ["O", 0.8222, 0.071, 0.8067], ["O", 0.1392, 0.1222, 0.4488], ["O", 0.6412, 0.6204, 0.4496], ["Ti", 0.9565, 0.9055, 0.723], ["O", 0.1239, 0.6242, 0.9876], ["Ti", 0.7285, 0.7524, 0.5408], ["Ti", 0.5909, 0.8495, 0.827], ["O", 0.6227, 0.1315, 0.9916], ["O", 0.5382, 0.8396, 0.7682], ["O", 0.9848, 0.9795, 0.8733], ["Ca", 0.5901, 0.5629, 0.9014], ["Ti", 0.4564, 0.1112, 0.5361], ["O", 0.6494, 0.6012, 0.7379], ["O", 0.9437, 0.7545, 0.8559], ["O", 0.7408, 0.3068, 0.7862], ["O", 0.0211, 0.7608, 0.5892], ["O", 0.9758, 0.5887, 0.6655], ["O", 0.0616, 0.2213, 0.5349], ["O", 0.934, 0.0683, 0.7283], ["O", 0.0984, 0.3926, 0.7102], ["O", 0.896, 0.29, 0.9637], ["O", 0.6308, 0.0539, 0.715], ["O", 0.5158, 0.0492, 0.9172], ["Ca", 0.1363, 0.125, 0.8797], ["O", 0.5355, 0.712, 0.8495], ["Ca", 0.4669, 0.632, 0.779], ["O", 0.5743, 0.7753, 0.5469], ["O", 0.5472, 0.2383, 0.6395], ["O", 0.2288, 0.9971, 0.9365], ["Ti", 0.6697, 0.187, 0.6866], ["O", 0.987, 0.475, 0.4937], ["Ti", 0.7846, 0.5307, 0.6113], ["O", 0.6932, 0.2103, 0.9078], ["Ti", 0.68, 0.0401, 0.9138], ["O", 0.1261, 0.8968, 0.7279], ["O", 0.192, 0.7501, 0.6629], ["O", 0.4734, 0.4987, 0.4835], ["Ti", 0.2251, 0.7369, 0.7301], ["O", 0.9505, 0.0192, 0.4834], ["O", 0.4197, 0.0516, 0.7553], ["O", 0.3119, 0.4594, 0.5484], ["O", 0.5725, 0.0666, 0.5743], ["O", 0.2022, 0.0007, 0.6221], ["Ti", 0.6935, 0.4343, 0.7402], ["O", 0.1947, 0.5477, 0.6163], ["O", 0.6448, 0.1229, 0.4506], ["Ca", 0.3439, 0.1755, 0.6458], ["Ti", 0.0051, 0.5217, 0.7181], ["Ca", 0.8703, 0.6675, 0.7885], ["O", 0.9936, 0.2608, 0.7868], ["O", 0.165, 0.3331, 0.856], ["Ca", 0.1059, 0.4173, 0.5608], ["O", 0.7038, 0.9449, 0.8683], ["O", 0.7449, 0.8087, 0.8099], ["Ti", 0.2492, 0.0184, 0.7442], ["Ti", 0.6228, 0.3419, 0.8274], ["O", 0.1377, 0.2366, 0.6183], ["Ti", 0.0845, 0.6662, 0.6314], ["Ca", 0.3932, 0.6776, 0.544], ["Ti", 0.9255, 0.1404, 0.5238], ["O", 0.4561, 0.9598, 0.838], ["O", 0.441, 0.9916, 0.6564], ["Ca", 0.3644, 0.882, 0.9013], ["O", 0.3592, 0.2723, 0.794], ["Ti", 0.8032, 0.3358, 0.9138], ["O", 0.8596, 0.4924, 0.7431], ["Ca", 0.8122, 0.4142, 0.5239], ["Ti", 0.4823, 0.2102, 0.8978], ["Ti", 0.5643, 0.4137, 0.6496], ["Ti", 0.5125, 0.9255, 0.7191], ["Ti", 0.8666, 0.9201, 0.83], ["O", 0.3219, 0.592, 0.7114], ["O", 0.7833, 0.8754, 0.5781], ["O", 0.31, 0.1312, 0.5621], ["O", 0.2869, 0.748, 0.7805], ["Ti", 0.6678, 0.2034, 0.5928], ["O", 0.982, 0.7853, 0.9513], ["O", 0.2338, 0.056, 0.8015], ["O", 0.7822, 0.7785, 0.4854], ["O", 0.706, 0.4946, 0.6699], ["Ti", 0.9327, 0.8969, 0.603], ["O", 0.9454, 0.9129, 0.6591], ["Ca", 0.2895, 0.3714, 0.7367], ["O", 0.3401, 0.174, 0.8729], ["O", 0.5129, 0.2673, 0.5335], ["O", 0.7514, 0.4762, 0.9445], ["O", 0.3404, 0.8714, 0.7108], ["O", 0.309, 0.7579, 0.4878], ["O", 0.5972, 0.8106, 0.6844], ["O", 0.3639, 0.384, 0.666], ["O", 0.9291, 0.3022, 0.8783], ["O", 0.1828, 0.7864, 0.8808], ["O", 0.4708, 0.3868, 0.8723], ["O", 0.9979, 0.5183, 0.822], ["Ti", 0.8585, 0.1838, 0.7681], ["O", 0.2974, 0.2865, 0.4778], ["O", 0.1412, 0.6159, 0.4533], ["Ti", 0.7163, 0.6941, 0.6911], ["O", 0.7464, 0.5906, 0.5554], ["Ti", 0.3089, 0.8882, 0.6452], ["O", 0.5511, 0.1869, 0.8382], ["O", 0.7629, 0.6896, 0.6337], ["O", 0.5815, 0.339, 0.7078], ["O", 0.838, 0.2487, 0.4786], ["O", 0.4819, 0.5568, 0.6322], ["Ti", 0.4017, 0.0991, 0.8127], ["Ca", 0.0295, 0.2103, 0.6834], ["Ca", 0.1544, 0.6558, 0.8252], ["O", 0.3024, 0.5056, 0.8097], ["O", 0.7502, 0.1357, 0.6364], ["O", 0.0929, 0.1477, 0.9767], ["O", 0.9522, 0.8761, 0.7826], ["O", 0.3787, 0.7987, 0.606], ["O", 0.4472, 0.771, 0.9523], ["O", 0.6683, 0.3906, 0.5998], ["Ti", 0.014, 0.3648, 0.833], ["O", 0.9184, 0.4615, 0.5917], ["O", 0.4612, 0.0209, 0.4867], ["Ti", 0.0324, 0.8291, 0.8953], ["Ti", 0.1454, 0.1173, 0.5815], ["Ti", 0.3957, 0.3769, 0.512], ["O", 0.7704, 0.9729, 0.9563], ["O", 0.8408, 0.768, 0.7187], ["O", 0.2228, 0.1471, 0.7105]]}, "definitions": "The barrier for holes is the channel's valence edge less the insulator's, and that for electrons is the insulator's conduction edge less the channel's. By our own rule, the glass's valence edge passes over one filled level for every 20 anions, which in oxides usually puts it 0.2 to 0.7 eV under the highest, and with nitrogen can put it further. Its conduction edge passes over up to as many empty levels that are spread over fewer than ten atoms.", "run_times": ["r²SCAN and HSE06 on the channel's crystal in our DFT code (8 atoms): 120 s on 16 vCPUs (Intel Xeon).", "melt, quench and vibrations of the glass with PET-MAD, 6 runs (108 atoms): 1,785 to 2,761 s each on 4 vCPUs (AMD EPYC).", "r²SCAN relaxation of the glass in our DFT code, 6 runs (108 atoms): 298 to 961 s each on 16 vCPUs (Intel Xeon).", "levels of the glass in our DFT code, once with HSE06 and twice with dielectric-dependent PBE0, 6 runs (108 atoms): 415 to 753 s each on 16 vCPUs (Intel Xeon).", "melt and quench of the insulator on the channel with PET-MAD, 10 runs (223 atoms): 451 to 1,627 s each on 16 vCPUs (AMD EPYC, Intel Xeon).", "r²SCAN relaxation of the stack in our DFT code, 10 runs (223 atoms): 188 to 380 s each on 16 vCPUs (AMD EPYC, Intel Xeon)."]}